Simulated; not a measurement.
{"formula": "TlCrTiCl6", "space_group": "C2/c", "property": "relaxed structure and formation energy", "method": {"name": "r²SCAN+U+rVV10 (U = 1 eV on Cr and 1.4 eV on Ti)", "program": "our DFT code", "known_error": "On oxides and halides with a U in our tests, it missed measured formation enthalpies by 0.03 eV per atom and volumes by 2% on average. Its competing phases and elements may have used any of our builds. Put on one zero, their energies agreed within 0.13 meV per atom in nine of ten, but about one magnetic run in fifty ended in another state."}, "notes": ["A learned potential took the relaxation's first steps, and DFT finished it. No distortion of lower symmetry was looked for, except any that an order of spins or orbitals brings, so the crystal may be unstable against one.", "The values with spin–orbit coupling rest on a further run, with no atom moved and the spins started along c. All the others leave it out. In our tests on six compounds, our DFT code and VASP differed by 0.01 eV per atom on average in the coupling's effect on the formation energy.", "The hull is built from a list of measured and predicted phases of these elements, in the same method. Most of those were relaxed by a learned potential and then loosely by DFT, which in a few left the potential's cell as it was.", "The energies of the metals with a U, and of O₂, F₂ and Cl₂, each have a shift that is fitted to measured formation enthalpies.", "A label such as Cl1 counts that element's sites, in the structure's order.", "The formation energy is relative to hcp Tl, Cr's fitted energy, Ti's fitted energy and Cl₂'s fitted energy.", "Our list of phases has no other structure of this formula, so none was compared.", "In our tests on five chlorides and bromides, the gap in r²SCAN with a U was up to 1.5 eV too narrow.", "r²SCAN+U+rVV10 can choose the wrong magnetic order, or give one to a crystal that really has none.", "With a U, an order of the d orbitals can distort a crystal far more than it really does."], "caution": "Some of these results are doubtful; see the notes after them.", "structure": {"cell": {"a": 6.637, "b": 10.809, "c": 13.805, "beta": 92.69}, "sites": [["Tl", "4a", 0, 0, 0], ["Cr", "4e", 0, 0.3233, 0.25], ["Ti", "4e", 0, 0.6622, 0.25], ["Cl", "8f", 0.1238, 0.4865, 0.3534], ["Cl", "8f", 0.1686, 0.2036, 0.862], ["Cl", "8f", 0.1881, 0.1686, 0.3427]], "relaxed_in": "r²SCAN+U+rVV10 (U = 1 eV on Cr and 1.4 eV on Ti)", "before_relaxation": {"source": "a calculated one from the Alexandria database", "space_group": "P-31c", "cell": {"a": 6.45, "c": 14.243}, "sites": [["Tl", "2b", 0, 0, 0], ["Cr", "2c", "1/3", "2/3", 0.25], ["Ti", "2d", "2/3", "1/3", 0.25], ["Cl", "12i", 0.0033, 0.3739, 0.6527]]}}, "values": {"formation_energy_eV_per_atom": -1.539, "energy_above_hull_meV_per_atom": 28, "band_gap_eV": 1.11, "gap_is_direct": false, "least_direct_gap_eV": 1.16, "density_g_per_cm3": 3.47, "volume_Å3_per_atom": 27.48, "magnetic_order": "ferromagnetic", "kind_of_order_is_decided_in_this_method": false, "net_moment_μB_per_formula_unit": 5.0, "formation_energy_with_spin_orbit_eV_per_atom": -1.518, "band_gap_with_spin_orbit_eV": 1.1, "dimensions_of_bonding": 3, "is_polar": false, "nearest_neighbours_Å": {"Ti–Cl": 2.36, "Cr–Cl": 2.39, "Tl–Cl": 3.14}, "neighbours": {"Tl": "6 Cl (4 at 3.14 and 2 at 3.15 Å) [TlCl₆ octahedron, angles 80 to 100°]", "Cr": "6 Cl (2 at 2.39, 2 at 2.42 and 2 at 2.76 Å) [CrCl₆ octahedron, uneven bonds, angles 80 to 99°]", "Ti": "6 Cl (2 at 2.36, 2 at 2.48 and 2 at 2.49 Å) [TiCl₆ octahedron, angles 81 to 104°]", "Cl1": "1 Cr at 2.39 Å, 1 Ti at 2.49 Å (Cr–Cl–Ti 97°) and 1 Tl at 3.14 Å", "Cl2": "1 Ti at 2.36 Å, 1 Cr at 2.76 Å (Ti–Cl–Cr 94°) and 1 Tl at 3.15 Å", "Cl3": "1 Cr at 2.42 Å, 1 Ti at 2.48 Å (Cr–Cl–Ti 100°) and 1 Tl at 3.14 Å"}, "shortest_distances_of_other_pairs_Å": {"Cr–Ti": 3.66}, "lowest_mixture_of_other_formulas": [{"formula": "Tl3Ti2Cl9", "space_group": "Cmc2_1", "share_of_atoms": 0.518, "formation_energy_eV_per_atom": -1.616, "structure_is_by_analogy": true}, {"formula": "CrCl2", "space_group": "Pnnm", "share_of_atoms": 0.333, "formation_energy_eV_per_atom": -1.346, "structure_is_from": "the Materials Project"}, {"formula": "TiCl3", "space_group": "P-1", "share_of_atoms": 0.148, "formation_energy_eV_per_atom": -1.898, "structure_is_from": "the Materials Project"}], "energy_above_that_mixture_meV_per_atom": 28}, "notes_on_the_results": {"notes": ["The crystal's relaxation began in space group P-31c with 18 atoms in the primitive cell, and didn't keep that symmetry.", "Through its 6 Cl, Tl shares corners with 6 Cr and 6 Ti. Through its 6 Cl, Cr shares edges with 3 Ti, and corners with 6 Tl. Through its 6 Cl, Ti shares edges with 3 Cr, and corners with 6 Tl.", "The magnetic order is undecided, since the lowest states are too close to rank with confidence.", "The gap depends on the order: in r²SCAN+U+rVV10 and on the same k-points, another state, with opposed spins and no net moment, has a gap that is 0.11 eV wider.", "Occupations of the d shells' natural orbitals, out of 1 for each spin, with U = 1 eV on Cr and 1.4 eV on Ti: Cr, majority 0.99 × 3, 0.97, 0.28 and minority 0.17, 0.09, 0.05, 0.04 × 2; Ti, majority 0.99, 0.26, 0.24, 0.12, 0.11 and minority 0.23, 0.21, 0.10, 0.08, 0.06.", "The electrons with a U may settle in several states, and this is the lowest that a search found in this cell. The orbitals with a U have less symmetry than the starting structure, and the atoms were free to follow.", "The band gap is indirect, from a point near k = (0.4, 0, −0.04) to the zone-boundary point k = (0, 1, 0). Both edges of the gap belong to the majority spin. The least direct gap within one spin lies at the zone-boundary point k = (0.5, 0.5, 0). Here k is in the reciprocal axes of the conventional cell."]}, "run_times": {"relaxation_and_ground_state": ["The learned potential PET-OMat, first guess at the structure, which DFT may not use (18 atoms): 7 s on 4 vCPUs (AMD EPYC).", "Our DFT code, r²SCAN+U+rVV10 single point (18 atoms, 32 k-points, spin-polarised): 99 s on 4 vCPUs (Intel Xeon).", "Our DFT code, r²SCAN+U+rVV10 search for the lowest filling of the orbitals, 3 runs (18 atoms, 9 k-points, spin-polarised, light settings): 44 s to 13 min each on 4 vCPUs (Intel Xeon), summing to 19 min.", "Our DFT code, r²SCAN+U+rVV10 single point, 7 runs (18 atoms, spin-polarised): from 25 s (12 k-points, light settings) to 4.1 min (32 k-points) on 4 vCPUs (Intel Xeon), summing to 12 min.", "Our DFT code, r²SCAN+U+rVV10 single point, 27 runs (spin-polarised): from 8 s (18 atoms, 24 k-points) to 76 s (72 atoms, 8 k-points, light settings) on 16 vCPUs, summing to 9.6 min.", "Our DFT code, r²SCAN+U+rVV10 relaxation, 6 runs (spin-polarised): from 22 s (18 atoms, 144 k-points, 2 steps) to 8.4 min (72 atoms, 36 k-points, 5 steps) on 16 vCPUs, summing to 12 min.", "Our DFT code, r²SCAN+U+rVV10 single point with band energies, 4 runs (18 atoms, spin-polarised): from 15 s (18 k-points, bands at 16 k-points) to 49 s (144 k-points, bands at 50 k-points) on 16 vCPUs (Intel Xeon), summing to 2.3 min.", "Our DFT code, r²SCAN+U+rVV10+SOC single point with band energies (18 atoms, 18 k-points, bands at 16 k-points): 47 s on 16 vCPUs (Intel Xeon).", "Together these used 8.7 vCPU-hours."]}}